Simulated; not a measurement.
{"material": "W on diamond(111)", "family": "contacts to diamond", "design": {"semiconductor": "diamond", "face": "(111)", "contact": "W", "termination": null}, "name": "W on diamond(111)", "semiconductor": "diamond", "semiconductor_face": "(111)", "contact": "W", "contact_structure": "bcc", "contact_space_group": "Im-3m", "spin": "none, so any magnetic order is left out", "terminating_element": null, "segregated_element": null, "method": "Periodic cells of alternating semiconductor and contact, each with two interfaces and its own orientation of the contact, which takes the strain. The learned potential PET-MAD chose each cell's endings and arrangement. Our DFT code then relaxed all but the semiconductor's middle in r²SCAN (PAW, 480 eV). A barrier joins r²SCAN's Fermi level to the bulk's HSE06 band edges through the electrostatic potential in that middle, with spin–orbit coupling in the valence edge. It and the interface energy are means of the cell's two interfaces. The interface energy is against the bulk semiconductor and the strained contact, whose strain energy is the learned potential's, at the chemical potentials given, which are in the middle of any range that is left free, and against the pure element for any added atoms. That with no reservoir has each cell at the potentials that favour it least, of those that the two crystals allow. A relaxation has settled once its forces are under 0.12 eV/Å and the next step promises under 0.03 eV, or once they are under 0.35 eV/Å and two steps have gained under 0.03 eV.", "check_against_measurements": {"summary": "This method failed its comparison with measurements on such contacts. Against published hole barriers of 38 contacts on bare or terminated diamond, it was 0.62 eV off (root mean square), and 0.31 eV too high on average. The difference between two contacts or terminations was 0.66 eV off, which ties with the 0.67 eV of predicting none. Compounds and interface energies are unchecked. That comparison came before terminated faces were made to keep their order, and a rerun of most of those cases was no better. The calculated gap is 5.30 eV, against a measured 5.47 (as quoted by Baumann and Nemanich, Journal of Applied Physics 83, 2072, 1998). So these values are this method's, and aren't known to be a real contact's.", "properties": {}}, "notes": ["every interface is clean and at 0 K; the search lets the outer 3 to 4 Å of each crystal mix, which for a reactive metal can take up most or all of the contact, as that may be only 11 Å thick", "the search is short and can miss the lowest arrangement, and the barriers have no image lowering or band bending", "the k-mesh is shifted to leave out the zone's centre, so states at a band's very edge aren't sampled; a negative barrier means that the Fermi level lies in the band, and its size is rough", "VASP supplied the band edges' small steps from the k-mesh to the true extrema, and the spin–orbit shift"], "electron_barrier_eV": 4.37, "hole_barrier_eV": 0.93, "hse06_band_gap_eV": 5.3, "interface_energy_J_per_m2": 3.85, "interface_energy_with_no_reservoir_J_per_m2": 3.85, "values_are": "means over the cells", "cells_without_a_result": 0, "barrier_standard_error_eV": 0.19, "barrier_standard_error_is": "from these cells' scatter", "chemical_potentials_against_the_elements_eV": {"C": 0.0, "W": 0.0}, "cells": [{"contact_face": "(100)", "contact_strains_percent": [1.1, -2.7], "area_angstrom2": 49.4, "formula": "C168W40", "electron_barrier_eV": 4.55, "hole_barrier_eV": 0.74, "interface_energy_J_per_m2": 3.81, "rough_electron_barriers_at_the_semiconductors_upper_and_lower_faces_from_the_field_in_its_middle_eV": [4.49, 4.62], "k_mesh": [6, 2, 1], "largest_force_eV_per_angstrom": 0.272, "relaxation_settled": true, "thickest_mixed_layer_angstrom": 0.0, "contact_atoms": 40, "contact_atoms_over_3.6_angstrom_from_the_semiconductors": 24, "structure_from_the_learned_potential": {"lattice_angstrom": [[0.0, 4.361, 0.0], [-11.33, -2.18, 0.0], [-3.279, 0.021, 32.464]], "species": ["W", "W", "W", "W", "W", "W", "W", "W", "W", "W", "W", "W", "W", "W", "W", "C", "C", "C", "C", "C", "C", "C", "C", "C", "C", "C", "C", "C", "C", "C", "C", "C", "C", "C", "C", "C", "C", "C", "C", "C", "C", "C", "C", "C", "C", "C", "C", "C", "C", "C", "C", "C", "C", "C", "C", "C", "C", "C", "C", "C", "C", "C", "C", "C", "C", "C", "C", "C", "C", "C", "C", "C", "C", "C", "C", "C", "C", "C", "C", "C", "C", "C", "C", "C", "C", "C", "C", "C", "C", "C", "C", "C", "C", "C", "C", "C", "C", "C", "C", "C", "C", "C", "C", "C", "C", "C", "C", "C", "C", "C", "C", "C", "C", "C", "C", "C", "C", "C", "C", "C", "C", "C", "C", "C", "C", "C", "C", "C", "C", "C", "C", "C", "C", "C", "C", "C", "C", "C", "C", "C", "C", "C", "C", "C", "C", "C", "C", "C", "C", "C", "C", "C", "C", "C", "C", "C", "C", "C", "C", "C", "C", "C", "C", "C", "C", "C", "C", "C", "C", "C", "C", "C", "C", "C", "C", "C", "C", "C", "C", "C", "C", "C", "C", "W", "W", "W", "W", "W", "W", "W", "W", "W", "W", "W", "W", "W", "W", "W", "W", "W", "W", "W", "W", "W", "W", "W", "W", "W"], "cartesian_positions_angstrom": [[-6.295, 0.702, -13.886], [-4.027, 2.882, -13.874], [-8.564, -1.478, -13.873], [-10.828, 0.7, -13.877], [-1.766, 0.7, -13.883], [-4.015, 0.706, -12.295], [-8.572, 0.706, -12.291], [-10.81, -1.482, -12.292], [-1.781, 2.878, -12.292], [-6.293, 2.883, -12.234], [-4.155, 2.884, -10.64], [-8.434, -1.477, -10.64], [-6.292, 0.715, -10.633], [-10.999, 0.697, -10.586], [-1.588, 0.696, -10.587], [-3.997, 0.728, -10.034], [-8.599, 0.729, -10.032], [-10.592, -1.486, -10.028], [-1.999, 2.872, -10.028], [-5.005, 2.888, -8.519], [-7.588, 2.892, -8.52], [-3.808, 0.723, -8.497], [-10.16, -1.474, -8.495], [-8.777, 0.726, -8.494], [-2.432, 2.888, -8.497], [-6.296, 0.74, -8.48], [-11.304, 0.711, -8.432], [-1.285, 0.71, -8.431], [-6.295, -0.736, -8.046], [-8.834, -0.736, -8.002], [-3.759, 3.622, -8.002], [-2.527, 1.438, -7.962], [-10.063, 1.438, -7.961], [-7.546, 1.46, -7.96], [-5.04, 1.454, -7.963], [-1.228, 3.629, -7.924], [-0.033, 1.449, -7.923], [-6.291, -0.735, -6.448], [-8.832, -0.74, -6.432], [-3.763, 3.62, -6.433], [-7.551, 1.442, -6.417], [-2.526, 1.451, -6.412], [-10.059, 1.456, -6.412], [-5.039, 1.458, -6.422], [-1.254, 3.628, -6.394], [-0.01, 1.447, -6.394], [-5.03, -0.004, -5.933], [-7.559, -0.02, -5.927], [-6.299, 2.179, -5.917], [-3.778, 2.172, -5.905], [-10.076, -0.002, -5.906], [-8.805, 2.173, -5.905], [-2.52, -0.006, -5.903], [-1.266, 2.176, -5.886], [-11.326, 2.174, -5.889], [-5.039, -0.015, -4.377], [-7.553, -0.006, -4.371], [-3.781, 2.175, -4.363], [-6.298, 2.178, -4.372], [-10.07, -0.006, -4.366], [-8.807, 2.178, -4.364], [-2.518, -0.0, -4.362], [-11.325, 2.178, -4.355], [-1.262, 2.182, -4.35], [-5.04, 2.897, -3.854], [-2.526, 2.906, -3.848], [-3.784, 0.717, -3.856], [0.005, 2.905, -3.846], [-1.258, 0.726, -3.846], [-8.812, 0.721, -3.856], [-10.065, -1.458, -3.847], [-6.292, 0.722, -3.863], [-7.552, -1.456, -3.854], [-5.036, 2.907, -2.313], [-2.518, 2.907, -2.313], [-3.777, 0.727, -2.313], [0.0, 2.907, -2.313], [-1.259, 0.727, -2.313], [-8.812, 0.727, -2.313], [-10.071, -1.454, -2.313], [-6.294, 0.727, -2.313], [-7.553, -1.454, -2.313], [-3.777, -0.727, -1.799], [-1.259, 3.634, -1.799], [-2.518, 1.454, -1.799], [-10.071, 1.454, -1.799], [0.0, 1.454, -1.799], [-7.553, 1.454, -1.799], [-8.812, -0.727, -1.799], [-5.036, 1.454, -1.799], [-6.294, -0.727, -1.799], [-3.777, -0.727, -0.257], [-1.259, 3.634, -0.257], [-2.518, 1.454, -0.257], [-10.071, 1.454, -0.257], [0.0, 1.454, -0.257], [-7.553, 1.454, -0.257], [-8.812, -0.727, -0.257], [-5.036, 1.454, -0.257], [-6.294, -0.727, -0.257], [-2.518, 0.0, 0.257], [0.0, 4.361, 0.257], [-1.259, 2.18, 0.257], [-8.812, 2.18, 0.257], [-10.071, 0.0, 0.257], [-6.294, 2.18, 0.257], [-7.553, 0.0, 0.257], [-3.777, 2.18, 0.257], [-5.036, 0.0, 0.257], [-2.518, 0.0, 1.799], [0.0, 4.361, 1.799], [-1.259, 2.18, 1.799], [-8.812, 2.18, 1.799], [-10.071, 0.0, 1.799], [-6.294, 2.18, 1.799], [-7.553, 0.0, 1.799], [-3.777, 2.18, 1.799], [-5.036, 0.0, 1.799], [-1.259, 0.727, 2.313], [-10.071, -1.454, 2.313], [0.0, 2.907, 2.313], [-7.553, -1.454, 2.313], [-8.812, 0.727, 2.313], [-5.036, 2.907, 2.313], [-6.294, 0.727, 2.313], [-2.518, 2.907, 2.313], [-3.777, 0.727, 2.313], [-1.257, 0.728, 3.857], [-10.08, -1.455, 3.862], [0.001, 2.907, 3.862], [-7.559, -1.45, 3.853], [-8.819, 0.728, 3.856], [-5.037, 2.903, 3.847], [-6.297, 0.731, 3.84], [-2.518, 2.914, 3.853], [-3.774, 0.731, 3.841], [-2.516, 1.458, 4.36], [-6.293, -0.72, 4.356], [-3.784, 3.64, 4.36], [-7.558, 1.455, 4.357], [-5.035, 1.446, 4.356], [-8.823, -0.725, 4.368], [-1.253, 3.636, 4.374], [-10.076, 1.454, 4.38], [-11.331, -0.725, 4.38], [-2.519, 1.447, 5.899], [-6.292, -0.729, 5.896], [-3.787, 3.635, 5.9], [-5.04, 1.444, 5.891], [-7.556, 1.449, 5.894], [-8.818, -0.726, 5.916], [-1.256, 3.632, 5.922], [-10.066, 1.455, 5.942], [-11.324, -0.73, 5.942], [-2.522, -0.009, 6.393], [-3.783, 2.174, 6.393], [-7.553, -0.005, 6.392], [-6.294, 2.175, 6.398], [-5.041, 0.0, 6.425], [-1.262, 2.175, 6.427], [-8.804, 2.182, 6.431], [-10.065, 0.005, 6.462], [-11.333, 2.179, 6.46], [-3.79, 2.17, 7.926], [-6.282, 2.167, 7.93], [-2.539, -0.0, 7.936], [-7.538, -0.008, 7.935], [-1.273, 2.17, 7.99], [-8.792, 2.169, 7.992], [-5.04, 0.005, 8.019], [-10.053, -0.003, 8.069], [-0.015, 0.001, 8.07], [-7.511, 2.9, 8.447], [-5.036, 2.89, 8.448], [-3.759, 0.732, 8.46], [-2.558, 2.904, 8.44], [-6.32, 0.728, 8.46], [-1.325, 0.722, 8.487], [-8.746, 0.721, 8.49], [-10.047, -1.465, 8.552], [-0.018, 2.898, 8.551], [-7.391, 2.897, 9.959], [-2.681, 2.897, 9.954], [-2.717, 0.728, 10.494], [-7.352, 0.727, 10.498], [-5.037, 2.892, 10.603], [-9.548, -1.459, 10.694], [-0.527, 2.901, 10.691], [-5.039, 0.717, 12.152], [-9.591, 0.719, 12.21], [-0.488, 0.719, 12.21], [-7.298, 2.898, 12.221], [-2.78, 2.898, 12.219], [-7.305, 0.72, 13.792], [-2.778, 0.72, 13.792], [-5.042, 2.899, 13.811], [-9.572, -1.461, 13.849], [-0.511, 2.9, 13.844], [-9.571, 0.72, 15.403], [-7.304, 2.9, 15.401], [-2.78, 2.9, 15.401], [-0.513, 0.72, 15.404], [-5.042, 0.719, 15.381], [-0.514, 2.901, 17.004], [-9.572, -1.459, 17.02], [-5.044, 2.9, 16.994], [-2.778, 0.72, 16.993], [-7.305, 0.721, 16.99]]}, "structure_relaxed_in_r2scan": {"lattice_angstrom": [[0.0, 4.361, 0.0], [-11.33, -2.18, 0.0], [-3.271, -0.019, 32.44]], "species": ["W", "W", "W", "W", "W", "W", "W", "W", "W", "W", "W", "W", "W", "W", "W", "C", "C", "C", "C", "C", "C", "C", "C", "C", "C", "C", "C", "C", "C", "C", "C", "C", "C", "C", "C", "C", "C", "C", "C", "C", "C", "C", "C", "C", "C", "C", "C", "C", "C", "C", "C", "C", "C", "C", "C", "C", "C", "C", "C", "C", "C", "C", "C", "C", "C", "C", "C", "C", "C", "C", "C", "C", "C", "C", "C", "C", "C", "C", "C", "C", "C", "C", "C", "C", "C", "C", "C", "C", "C", "C", "C", "C", "C", "C", "C", "C", "C", "C", "C", "C", "C", "C", "C", "C", "C", "C", "C", "C", "C", "C", "C", "C", "C", "C", "C", "C", "C", "C", "C", "C", "C", "C", "C", "C", "C", "C", "C", "C", "C", "C", "C", "C", "C", "C", "C", "C", "C", "C", "C", "C", "C", "C", "C", "C", "C", "C", "C", "C", "C", "C", "C", "C", "C", "C", "C", "C", "C", "C", "C", "C", "C", "C", "C", "C", "C", "C", "C", "C", "C", "C", "C", "C", "C", "C", "C", "C", "C", "C", "C", "C", "C", "C", "C", "W", "W", "W", "W", "W", "W", "W", "W", "W", "W", "W", "W", "W", "W", "W", "W", "W", "W", "W", "W", "W", "W", "W", "W", "W"], "cartesian_positions_angstrom": [[-6.297, 0.711, -13.866], [-4.041, 2.89, -13.854], [-8.553, -1.469, -13.855], [-10.822, 0.708, -13.862], [-1.77, 0.708, -13.866], [-4.001, 0.714, -12.3], [-8.591, 0.714, -12.296], [-10.814, -1.473, -12.339], [-1.781, 2.887, -12.335], [-6.294, 2.888, -12.215], [-4.124, 2.9, -10.61], [-8.472, -1.463, -10.612], [-6.292, 0.713, -10.626], [-10.997, 0.705, -10.589], [-1.591, 0.703, -10.589], [-4.058, 0.734, -10.058], [-8.528, 0.738, -10.058], [-10.656, -1.478, -10.076], [-1.935, 2.875, -10.076], [-5.001, 2.899, -8.509], [-7.587, 2.899, -8.509], [-3.805, 0.735, -8.495], [-10.16, -1.466, -8.498], [-8.781, 0.734, -8.496], [-2.427, 2.895, -8.497], [-6.293, 0.753, -8.478], [-11.295, 0.721, -8.443], [-1.292, 0.722, -8.443], [-6.294, -0.727, -8.057], [-8.834, -0.726, -8.006], [-3.754, 3.636, -8.005], [-2.525, 1.452, -7.966], [-10.061, 1.452, -7.968], [-7.548, 1.463, -7.962], [-5.039, 1.463, -7.962], [-1.22, 3.644, -7.939], [-0.036, 1.462, -7.937], [-6.294, -0.732, -6.457], [-8.826, -0.724, -6.431], [-3.76, 3.638, -6.43], [-7.558, 1.462, -6.42], [-2.526, 1.462, -6.411], [-10.064, 1.462, -6.413], [-5.031, 1.463, -6.419], [-1.25, 3.633, -6.408], [-0.006, 1.454, -6.406], [-5.036, 0.0, -5.932], [-7.552, 0.0, -5.932], [-6.295, 2.185, -5.92], [-3.775, 2.188, -5.906], [-10.074, 0.005, -5.907], [-8.815, 2.187, -5.909], [-2.511, 0.003, -5.907], [-1.261, 2.186, -5.894], [-11.328, 2.186, -5.896], [-5.035, -0.004, -4.376], [-7.554, -0.003, -4.376], [-3.775, 2.183, -4.364], [-6.298, 2.183, -4.372], [-10.072, 0.002, -4.366], [-8.816, 2.182, -4.366], [-2.519, 0.001, -4.365], [-11.33, 2.181, -4.361], [-1.259, 2.18, -4.36], [-5.037, 2.904, -3.857], [-2.517, 2.909, -3.851], [-3.778, 0.727, -3.857], [0.0, 2.91, -3.85], [-1.261, 0.729, -3.85], [-8.812, 0.726, -3.857], [-10.073, -1.451, -3.851], [-6.294, 0.726, -3.863], [-7.557, -1.454, -3.857], [-5.036, 2.907, -2.313], [-2.518, 2.907, -2.313], [-3.777, 0.727, -2.313], [0.0, 2.907, -2.313], [-1.259, 0.727, -2.313], [-8.812, 0.727, -2.313], [-10.071, -1.454, -2.313], [-6.294, 0.727, -2.313], [-7.553, -1.454, -2.313], [-3.777, -0.727, -1.799], [-1.259, 3.634, -1.799], [-2.518, 1.454, -1.799], [-10.071, 1.454, -1.799], [0.0, 1.454, -1.799], [-7.553, 1.454, -1.799], [-8.812, -0.727, -1.799], [-5.036, 1.454, -1.799], [-6.294, -0.727, -1.799], [-3.777, -0.727, -0.257], [-1.259, 3.634, -0.257], [-2.518, 1.454, -0.257], [-10.071, 1.454, -0.257], [0.0, 1.454, -0.257], [-7.553, 1.454, -0.257], [-8.812, -0.727, -0.257], [-5.036, 1.454, -0.257], [-6.294, -0.727, -0.257], [-2.518, 0.0, 0.257], [0.0, 4.361, 0.257], [-1.259, 2.18, 0.257], [-8.812, 2.18, 0.257], [-10.071, 0.0, 0.257], [-6.294, 2.18, 0.257], [-7.553, 0.0, 0.257], [-3.777, 2.18, 0.257], [-5.036, 0.0, 0.257], [-2.518, 0.0, 1.799], [0.0, 4.361, 1.799], [-1.259, 2.18, 1.799], [-8.812, 2.18, 1.799], [-10.071, 0.0, 1.799], [-6.294, 2.18, 1.799], [-7.553, 0.0, 1.799], [-3.777, 2.18, 1.799], [-5.036, 0.0, 1.799], [-1.259, 0.727, 2.313], [-10.071, -1.454, 2.313], [0.0, 2.907, 2.313], [-7.553, -1.454, 2.313], [-8.812, 0.727, 2.313], [-5.036, 2.907, 2.313], [-6.294, 0.727, 2.313], [-2.518, 2.907, 2.313], [-3.777, 0.727, 2.313], [-1.254, 0.73, 3.859], [-10.072, -1.452, 3.864], [0.0, 2.908, 3.865], [-7.555, -1.452, 3.854], [-8.819, 0.731, 3.859], [-5.036, 2.904, 3.849], [-6.295, 0.725, 3.849], [-2.518, 2.905, 3.855], [-3.779, 0.724, 3.848], [-2.517, 1.45, 4.361], [-6.292, -0.727, 4.359], [-3.779, 3.633, 4.359], [-7.556, 1.454, 4.359], [-5.036, 1.45, 4.36], [-8.815, -0.724, 4.369], [-1.258, 3.636, 4.369], [-10.077, 1.457, 4.383], [-11.326, -0.725, 4.383], [-2.518, 1.455, 5.899], [-6.289, -0.723, 5.901], [-3.778, 3.632, 5.901], [-5.035, 1.446, 5.897], [-7.546, 1.452, 5.898], [-8.814, -0.723, 5.924], [-1.255, 3.634, 5.924], [-10.073, 1.463, 5.947], [-11.321, -0.722, 5.948], [-2.519, 0.0, 6.398], [-3.78, 2.175, 6.397], [-7.55, -0.001, 6.401], [-6.288, 2.18, 6.394], [-5.032, 0.002, 6.429], [-1.261, 2.177, 6.426], [-8.801, 2.179, 6.425], [-10.063, 0.014, 6.465], [-11.336, 2.19, 6.465], [-3.788, 2.167, 7.928], [-6.272, 2.169, 7.926], [-2.528, -0.006, 7.956], [-7.532, -0.0, 7.96], [-1.278, 2.174, 7.991], [-8.788, 2.18, 7.992], [-5.031, -0.0, 8.028], [-10.062, 0.003, 8.08], [-0.008, 0.005, 8.083], [-7.502, 2.899, 8.442], [-5.03, 2.885, 8.449], [-3.76, 0.734, 8.46], [-2.56, 2.897, 8.446], [-6.298, 0.738, 8.46], [-1.303, 0.732, 8.479], [-8.765, 0.733, 8.474], [-10.043, -1.46, 8.545], [-0.026, 2.902, 8.546], [-7.319, 2.864, 9.988], [-2.756, 2.859, 9.992], [-2.763, 0.665, 10.494], [-7.322, 0.668, 10.491], [-5.034, 2.855, 10.597], [-9.499, -1.495, 10.683], [-0.574, 2.851, 10.681], [-5.031, 0.684, 12.146], [-9.591, 0.674, 12.188], [-0.476, 0.672, 12.194], [-7.297, 2.866, 12.234], [-2.766, 2.863, 12.237], [-7.296, 0.691, 13.779], [-2.768, 0.688, 13.784], [-5.032, 2.866, 13.784], [-9.56, -1.494, 13.84], [-0.499, 2.867, 13.823], [-9.563, 0.69, 15.393], [-7.3, 2.868, 15.397], [-2.766, 2.866, 15.398], [-0.5, 0.688, 15.397], [-5.036, 0.686, 15.379], [-0.502, 2.871, 16.979], [-9.562, -1.488, 17.016], [-5.035, 2.868, 16.961], [-2.77, 0.687, 16.959], [-7.299, 0.688, 16.964]]}}, {"contact_face": "(110)", "contact_strains_percent": [2.1, -2.7], "area_angstrom2": 49.4, "formula": "C180W42", "electron_barrier_eV": 4.18, "hole_barrier_eV": 1.12, "interface_energy_J_per_m2": 3.88, "k_mesh": [6, 2, 1], "largest_force_eV_per_angstrom": 0.127, "relaxation_settled": true, "thickest_mixed_layer_angstrom": 0.0, "contact_atoms": 42, "contact_atoms_over_3.6_angstrom_from_the_semiconductors": 28, "structure_from_the_learned_potential": {"lattice_angstrom": [[0.0, 4.361, 0.0], [-11.33, -2.18, 0.0], [-0.981, -1.144, 34.209]], "species": ["W", "W", "W", "W", "W", "W", "W", "W", "W", "W", "W", "W", "W", "W", "C", "C", "C", "C", "C", "C", "C", "C", "C", "C", "C", "C", "C", "C", "C", "C", "C", "C", "C", "C", "C", "C", "C", "C", "C", "C", "C", "C", "C", "C", "C", "C", "C", "C", "C", "C", "C", "C", "C", "C", "C", "C", "C", "C", "C", "C", "C", "C", "C", "C", "C", "C", "C", "C", "C", "C", "C", "C", "C", "C", "C", "C", "C", "C", "C", "C", "C", "C", "C", "C", "C", "C", "C", "C", "C", "C", "C", "C", "C", "C", "C", "C", "C", "C", "C", "C", "C", "C", "C", "C", "C", "C", "C", "C", "C", "C", "C", "C", "C", "C", "C", "C", "C", "C", "C", "C", "C", "C", "C", "C", "C", "C", "C", "C", "C", "C", "C", "C", "C", "C", "C", "C", "C", "C", "C", "C", "C", "C", "C", "C", "C", "C", "C", "C", "C", "C", "C", "C", "C", "C", "C", "C", "C", "C", "C", "C", "C", "C", "C", "C", "C", "C", "C", "C", "C", "C", "C", "C", "C", "C", "C", "C", "C", "C", "C", "C", "C", "C", "C", "C", "C", "C", "C", "C", "C", "C", "C", "C", "C", "C", "W", "W", "W", "W", "W", "W", "W", "W", "W", "W", "W", "W", "W", "W", "W", "W", "W", "W", "W", "W", "W", "W", "W", "W", "W", "W", "W", "W"], "cartesian_positions_angstrom": [[-8.205, -1.245, -14.758], [-1.718, 3.106, -14.759], [-3.336, 0.956, -14.756], [-9.819, 0.91, -14.75], [-6.583, 0.964, -14.752], [-0.105, 0.905, -14.744], [-4.961, 3.155, -14.746], [-3.312, 3.145, -12.564], [-6.61, -1.212, -12.557], [-8.216, 0.949, -12.554], [-1.714, 0.944, -12.542], [-4.955, 0.979, -12.537], [-9.824, -1.253, -12.496], [-0.098, 3.099, -12.467], [-1.256, 2.168, -10.548], [-8.797, 2.169, -10.551], [-2.53, -0.002, -10.546], [-10.064, -0.02, -10.539], [-7.516, -0.001, -10.541], [-11.318, 2.151, -10.528], [-3.796, 2.181, -10.535], [-6.258, 2.185, -10.52], [-5.032, 0.011, -10.498], [-8.801, 0.712, -10.055], [-2.515, 2.9, -10.053], [-1.246, 0.709, -10.056], [-10.063, -1.475, -10.042], [0.01, 2.881, -10.038], [-7.537, 2.9, -10.046], [-3.775, 0.734, -10.017], [-6.279, 0.739, -10.004], [-5.024, 2.92, -10.001], [-2.516, 2.913, -8.477], [0.006, 2.902, -8.47], [-8.806, 0.721, -8.477], [-10.059, -1.46, -8.47], [-1.253, 0.734, -8.479], [-7.536, -1.453, -8.473], [-3.772, 0.736, -8.461], [-5.031, 2.914, -8.454], [-6.29, 0.735, -8.455], [-8.798, -0.731, -7.963], [-11.318, -0.729, -7.965], [-2.514, 1.46, -7.956], [-10.064, 1.449, -7.968], [-7.551, 1.453, -7.957], [-1.252, 3.638, -7.972], [-5.031, 1.458, -7.946], [-6.284, -0.718, -7.946], [-3.773, -0.72, -7.955], [-7.545, 1.46, -6.414], [-8.803, -0.728, -6.414], [-2.51, 1.453, -6.411], [-10.064, 1.449, -6.42], [-11.322, -0.729, -6.42], [-5.03, 1.46, -6.41], [-1.255, 3.625, -6.422], [-6.292, -0.718, -6.411], [-3.766, -0.726, -6.415], [-1.25, 2.173, -5.907], [-10.063, -0.004, -5.902], [-11.326, 2.178, -5.908], [-7.549, 0.007, -5.902], [-8.806, 2.178, -5.904], [-2.508, -0.0, -5.903], [-3.769, 2.182, -5.902], [-5.026, 0.004, -5.901], [-6.286, 2.19, -5.903], [-7.551, 0.004, -4.362], [-1.249, 2.176, -4.367], [-10.07, -0.003, -4.358], [-2.511, -0.003, -4.364], [-8.809, 2.186, -4.362], [-6.29, 2.182, -4.364], [-3.769, 2.183, -4.361], [-11.326, -2.182, -4.363], [-5.027, 0.002, -4.359], [-5.03, 2.909, -3.848], [-2.505, 2.906, -3.85], [-3.765, 0.728, -3.85], [0.003, 2.908, -3.849], [-1.256, 0.724, -3.852], [-8.81, 0.73, -3.852], [-10.069, -1.456, -3.849], [-6.289, 0.728, -3.851], [-7.547, -1.45, -3.85], [-5.036, 2.907, -2.313], [-2.518, 2.907, -2.313], [-3.777, 0.727, -2.313], [0.0, 2.907, -2.313], [-1.259, 0.727, -2.313], [-8.812, 0.727, -2.313], [-10.071, -1.454, -2.313], [-6.294, 0.727, -2.313], [-7.553, -1.454, -2.313], [-3.777, -0.727, -1.799], [-1.259, 3.634, -1.799], [-2.518, 1.454, -1.799], [-10.071, 1.454, -1.799], [0.0, 1.454, -1.799], [-7.553, 1.454, -1.799], [-8.812, -0.727, -1.799], [-5.036, 1.454, -1.799], [-6.294, -0.727, -1.799], [-3.777, -0.727, -0.257], [-1.259, 3.634, -0.257], [-2.518, 1.454, -0.257], [-10.071, 1.454, -0.257], [0.0, 1.454, -0.257], [-7.553, 1.454, -0.257], [-8.812, -0.727, -0.257], [-5.036, 1.454, -0.257], [-6.294, -0.727, -0.257], [-2.518, 0.0, 0.257], [0.0, 4.361, 0.257], [-1.259, 2.18, 0.257], [-8.812, 2.18, 0.257], [-10.071, 0.0, 0.257], [-6.294, 2.18, 0.257], [-7.553, 0.0, 0.257], [-3.777, 2.18, 0.257], [-5.036, 0.0, 0.257], [-2.518, 0.0, 1.799], [0.0, 4.361, 1.799], [-1.259, 2.18, 1.799], [-8.812, 2.18, 1.799], [-10.071, 0.0, 1.799], [-6.294, 2.18, 1.799], [-7.553, 0.0, 1.799], [-3.777, 2.18, 1.799], [-5.036, 0.0, 1.799], [-1.259, 0.727, 2.313], [-10.071, -1.454, 2.313], [0.0, 2.907, 2.313], [-7.553, -1.454, 2.313], [-8.812, 0.727, 2.313], [-5.036, 2.907, 2.313], [-6.294, 0.727, 2.313], [-2.518, 2.907, 2.313], [-3.777, 0.727, 2.313], [-1.257, 0.724, 3.849], [-10.066, -1.456, 3.852], [0.002, 2.902, 3.845], [-7.552, -1.449, 3.849], [-8.81, 0.726, 3.856], [-5.039, 2.908, 3.851], [-6.297, 0.73, 3.849], [-2.516, 2.903, 3.851], [-3.784, 0.723, 3.852], [-7.552, 1.462, 4.363], [-1.254, 3.63, 4.366], [-11.325, -0.731, 4.361], [-6.296, -0.722, 4.365], [-10.071, 1.45, 4.366], [-2.522, 1.446, 4.36], [-5.042, 1.454, 4.368], [-8.809, -0.728, 4.364], [-3.779, 3.63, 4.358], [-1.26, 3.629, 5.909], [-7.549, 1.457, 5.911], [-0.003, 1.442, 5.902], [-2.516, 1.449, 5.902], [-6.287, -0.721, 5.914], [-10.067, 1.452, 5.915], [-3.783, -0.738, 5.9], [-5.031, 1.457, 5.917], [-8.816, -0.719, 5.916], [-1.254, 2.169, 6.406], [-2.527, -0.012, 6.402], [-7.549, 0.008, 6.409], [-5.029, 0.004, 6.42], [-3.772, 2.175, 6.418], [-6.29, 2.188, 6.412], [-10.082, -0.002, 6.425], [-11.326, 2.172, 6.417], [-8.808, 2.186, 6.414], [-1.26, 2.168, 7.95], [-2.514, -0.015, 7.949], [-3.763, 2.178, 7.978], [-7.559, 0.032, 7.977], [-0.003, 0.001, 7.978], [-6.296, 2.208, 7.988], [-5.028, 0.012, 7.996], [-8.811, 2.198, 7.989], [-10.075, 0.013, 7.999], [-2.498, 2.896, 8.453], [-1.273, 0.716, 8.449], [-0.029, 2.907, 8.48], [-7.557, -1.419, 8.466], [-3.746, 0.724, 8.482], [-6.294, 0.747, 8.482], [-8.817, 0.744, 8.494], [-10.081, -1.443, 8.493], [-5.017, 2.914, 8.49], [-7.554, -0.188, 10.407], [-9.168, 1.974, 10.47], [-5.942, 1.975, 10.468], [-1.062, 4.12, 10.496], [-2.717, 1.943, 10.498], [-10.768, -0.226, 10.508], [-4.342, -0.222, 10.508], [-7.556, 1.998, 12.687], [-2.703, -0.243, 12.695], [-1.079, 1.937, 12.695], [-9.17, -0.196, 12.7], [-4.327, 1.96, 12.701], [-10.786, 1.959, 12.702], [-5.943, -0.195, 12.7], [-10.794, -0.216, 14.953], [-1.084, -0.224, 14.954], [-2.703, 1.958, 14.953], [-4.323, -0.212, 14.952], [-5.942, 1.978, 14.952], [-7.558, -0.2, 14.951], [-9.175, 1.975, 14.953], [-1.084, 1.958, 17.205], [-2.702, -0.216, 17.204], [-4.322, 1.976, 17.203], [-5.941, -0.197, 17.204], [-7.56, 1.981, 17.203], [-9.179, -0.209, 17.204], [-10.798, 1.961, 17.204]]}, "structure_relaxed_in_r2scan": {"lattice_angstrom": [[0.0, 4.361, 0.0], [-11.33, -2.18, 0.0], [-0.926, -1.122, 34.216]], "species": ["W", "W", "W", "W", "W", "W", "W", "W", "W", "W", "W", "W", "W", "W", "C", "C", "C", "C", "C", "C", "C", "C", "C", "C", "C", "C", "C", "C", "C", "C", "C", "C", "C", "C", "C", "C", "C", "C", "C", "C", "C", "C", "C", "C", "C", "C", "C", "C", "C", "C", "C", "C", "C", "C", "C", "C", "C", "C", "C", "C", "C", "C", "C", "C", "C", "C", "C", "C", "C", "C", "C", "C", "C", "C", "C", "C", "C", "C", "C", "C", "C", "C", "C", "C", "C", "C", "C", "C", "C", "C", "C", "C", "C", "C", "C", "C", "C", "C", "C", "C", "C", "C", "C", "C", "C", "C", "C", "C", "C", "C", "C", "C", "C", "C", "C", "C", "C", "C", "C", "C", "C", "C", "C", "C", "C", "C", "C", "C", "C", "C", "C", "C", "C", "C", "C", "C", "C", "C", "C", "C", "C", "C", "C", "C", "C", "C", "C", "C", "C", "C", "C", "C", "C", "C", "C", "C", "C", "C", "C", "C", "C", "C", "C", "C", "C", "C", "C", "C", "C", "C", "C", "C", "C", "C", "C", "C", "C", "C", "C", "C", "C", "C", "C", "C", "C", "C", "C", "C", "C", "C", "C", "C", "C", "C", "W", "W", "W", "W", "W", "W", "W", "W", "W", "W", "W", "W", "W", "W", "W", "W", "W", "W", "W", "W", "W", "W", "W", "W", "W", "W", "W", "W"], "cartesian_positions_angstrom": [[-8.243, -1.254, -14.764], [-1.751, 3.097, -14.76], [-3.37, 0.945, -14.76], [-9.856, 0.897, -14.752], [-6.623, 0.952, -14.758], [-0.138, 0.89, -14.747], [-4.996, 3.137, -14.744], [-3.342, 3.122, -12.571], [-6.652, -1.235, -12.568], [-8.254, 0.932, -12.559], [-1.737, 0.928, -12.546], [-4.994, 0.951, -12.547], [-9.867, -1.279, -12.498], [-0.128, 3.074, -12.489], [-1.272, 2.172, -10.558], [-8.796, 2.172, -10.557], [-2.543, -0.01, -10.555], [-10.068, -0.011, -10.555], [-7.525, -0.008, -10.552], [-11.331, 2.168, -10.554], [-3.803, 2.175, -10.533], [-6.273, 2.175, -10.528], [-5.038, -0.002, -10.512], [-8.808, 0.712, -10.056], [-2.524, 2.897, -10.048], [-1.262, 0.712, -10.055], [-10.07, -1.469, -10.046], [-0.001, 2.891, -10.044], [-7.547, 2.9, -10.044], [-3.781, 0.724, -10.025], [-6.289, 0.726, -10.021], [-5.038, 2.912, -10.017], [-2.521, 2.908, -8.481], [-0.003, 2.902, -8.482], [-8.811, 0.725, -8.485], [-10.071, -1.456, -8.481], [-1.263, 0.722, -8.484], [-7.552, -1.453, -8.48], [-3.775, 0.73, -8.472], [-5.037, 2.912, -8.467], [-6.297, 0.733, -8.47], [-8.811, -0.728, -7.975], [-11.333, -0.732, -7.973], [-2.518, 1.455, -7.97], [-10.072, 1.45, -7.975], [-7.556, 1.456, -7.968], [-1.261, 3.63, -7.972], [-5.035, 1.457, -7.958], [-6.297, -0.723, -7.962], [-3.777, -0.724, -7.961], [-7.556, 1.454, -6.424], [-8.814, -0.728, -6.427], [-2.516, 1.454, -6.425], [-10.073, 1.452, -6.426], [-11.329, -0.73, -6.424], [-5.036, 1.453, -6.418], [-1.258, 3.633, -6.424], [-6.296, -0.727, -6.421], [-3.774, -0.726, -6.42], [-1.258, 2.18, -5.911], [-10.071, -0.001, -5.913], [-11.33, 2.178, -5.911], [-7.554, 0.0, -5.91], [-8.815, 2.179, -5.912], [-2.516, 0.001, -5.908], [-3.776, 2.181, -5.909], [-5.036, -0.001, -5.908], [-6.296, 2.18, -5.909], [-7.556, -0.002, -4.368], [-1.257, 2.183, -4.368], [-10.072, -0.0, -4.37], [-2.514, 0.001, -4.365], [-8.813, 2.178, -4.369], [-6.295, 2.179, -4.368], [-3.774, 2.18, -4.369], [-11.328, -2.178, -4.368], [-5.034, -0.001, -4.368], [-5.034, 2.905, -3.855], [-2.517, 2.907, -3.854], [-3.776, 0.727, -3.854], [0.002, 2.909, -3.855], [-1.256, 0.73, -3.854], [-8.814, 0.725, -3.855], [-10.069, -1.453, -3.855], [-6.295, 0.724, -3.855], [-7.554, -1.456, -3.854], [-5.036, 2.907, -2.313], [-2.518, 2.907, -2.313], [-3.777, 0.727, -2.313], [0.0, 2.907, -2.313], [-1.259, 0.727, -2.313], [-8.812, 0.727, -2.313], [-10.071, -1.454, -2.313], [-6.294, 0.727, -2.313], [-7.553, -1.454, -2.313], [-3.777, -0.727, -1.799], [-1.259, 3.634, -1.799], [-2.518, 1.454, -1.799], [-10.071, 1.454, -1.799], [0.0, 1.454, -1.799], [-7.553, 1.454, -1.799], [-8.812, -0.727, -1.799], [-5.036, 1.454, -1.799], [-6.294, -0.727, -1.799], [-3.777, -0.727, -0.257], [-1.259, 3.634, -0.257], [-2.518, 1.454, -0.257], [-10.071, 1.454, -0.257], [0.0, 1.454, -0.257], [-7.553, 1.454, -0.257], [-8.812, -0.727, -0.257], [-5.036, 1.454, -0.257], [-6.294, -0.727, -0.257], [-2.518, 0.0, 0.257], [0.0, 4.361, 0.257], [-1.259, 2.18, 0.257], [-8.812, 2.18, 0.257], [-10.071, 0.0, 0.257], [-6.294, 2.18, 0.257], [-7.553, 0.0, 0.257], [-3.777, 2.18, 0.257], [-5.036, 0.0, 0.257], [-2.518, 0.0, 1.799], [0.0, 4.361, 1.799], [-1.259, 2.18, 1.799], [-8.812, 2.18, 1.799], [-10.071, 0.0, 1.799], [-6.294, 2.18, 1.799], [-7.553, 0.0, 1.799], [-3.777, 2.18, 1.799], [-5.036, 0.0, 1.799], [-1.259, 0.727, 2.313], [-10.071, -1.454, 2.313], [0.0, 2.907, 2.313], [-7.553, -1.454, 2.313], [-8.812, 0.727, 2.313], [-5.036, 2.907, 2.313], [-6.294, 0.727, 2.313], [-2.518, 2.907, 2.313], [-3.777, 0.727, 2.313], [-1.261, 0.726, 3.853], [-10.069, -1.455, 3.855], [0.001, 2.905, 3.854], [-7.553, -1.45, 3.858], [-8.812, 0.729, 3.856], [-5.035, 2.906, 3.855], [-6.296, 0.727, 3.858], [-2.517, 2.908, 3.852], [-3.778, 0.727, 3.853], [-7.554, 1.457, 4.372], [-1.257, 3.633, 4.365], [-11.329, -0.73, 4.365], [-6.293, -0.727, 4.373], [-10.071, 1.453, 4.371], [-2.52, 1.455, 4.362], [-5.037, 1.453, 4.37], [-8.813, -0.724, 4.371], [-3.777, 3.634, 4.365], [-1.257, 3.632, 5.904], [-7.554, 1.457, 5.922], [0.0, 1.451, 5.909], [-2.517, 1.45, 5.901], [-6.294, -0.724, 5.922], [-10.072, 1.453, 5.917], [-3.779, -0.729, 5.908], [-5.033, 1.455, 5.917], [-8.815, -0.724, 5.919], [-1.258, 2.177, 6.41], [-2.52, -0.005, 6.408], [-7.555, 0.003, 6.426], [-5.033, 0.002, 6.426], [-3.773, 2.178, 6.418], [-6.292, 2.182, 6.427], [-10.074, 0.001, 6.428], [-11.329, 2.178, 6.42], [-8.814, 2.184, 6.427], [-1.261, 2.178, 7.96], [-2.513, -0.001, 7.959], [-3.772, 2.189, 7.977], [-7.554, 0.016, 7.988], [-0.004, 0.006, 7.978], [-6.296, 2.193, 7.995], [-5.031, 0.013, 7.996], [-8.814, 2.196, 7.996], [-10.078, 0.014, 7.998], [-2.504, 2.911, 8.46], [-1.271, 0.73, 8.463], [-0.03, 2.916, 8.489], [-7.554, -1.44, 8.498], [-3.748, 0.736, 8.484], [-6.288, 0.735, 8.503], [-8.82, 0.737, 8.502], [-10.092, -1.443, 8.502], [-5.018, 2.917, 8.5], [-7.55, -0.163, 10.429], [-9.152, 1.994, 10.468], [-5.95, 1.995, 10.466], [-1.052, 4.142, 10.502], [-2.708, 1.965, 10.502], [-10.757, -0.207, 10.513], [-4.34, -0.208, 10.512], [-7.548, 2.02, 12.69], [-2.695, -0.224, 12.696], [-1.069, 1.953, 12.696], [-9.159, -0.178, 12.703], [-4.319, 1.974, 12.704], [-10.775, 1.972, 12.706], [-5.935, -0.176, 12.699], [-10.784, -0.206, 14.956], [-1.071, -0.216, 14.953], [-2.688, 1.97, 14.954], [-4.308, -0.198, 14.958], [-5.926, 1.998, 14.955], [-7.546, -0.174, 14.952], [-9.166, 1.993, 14.957], [-1.069, 1.961, 17.208], [-2.69, -0.205, 17.203], [-4.308, 1.991, 17.202], [-5.927, -0.179, 17.209], [-7.544, 2.002, 17.205], [-9.16, -0.193, 17.204], [-10.78, 1.968, 17.206]]}}], "run_times": ["structure search with the learned potential PET-MAD, 5 runs (136 to 222 atoms): 464 to 1,261 s each on 16 vCPUs (AMD EPYC, Intel Xeon).", "r²SCAN relaxation in our DFT code, 2 runs (208 to 222 atoms): 574 to 755 s each on 16 vCPUs (AMD EPYC, Intel Xeon).", "r²SCAN single point in our DFT code (208 atoms): 380 s on 16 vCPUs (AMD EPYC).", "r²SCAN single point in our DFT code (222 atoms): 128 s on 16 vCPUs (Intel Xeon)."]}